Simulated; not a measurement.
{"formula": "Zr3Ni3Sb4", "space_group": "I-43d", "property": "orbital make-up of the electronic states", "method": {"name": "r²SCAN, with Löwdin's projections of the states", "program": "our DFT code", "known_error": "In our tests on 61 crystals, our DFT code and VASP agreed within 0.05 eV on a centre and 1 point on a share nine times in ten, but another choice of orbitals often changes a share by 10 to 60% of itself, and typically moves a centre by 0.1 eV, or by 0.3 for an early metal's d and 0.7 for a metal's p."}, "notes": ["Our DFT code projects the states on free atoms' orbitals, made orthogonal by Löwdin's method, and our own script averages over energy, so counts and shares are approximate.", "A shell's centre is the mean energy of the middle 80% of its filled states, over all its element's atoms, and its marks are the means around their 10% and 90% points. Its count includes its share of the bonds, so a formally empty shell has one too.", "Energies are from the valence-band top, and states are counted down to −12 eV, or −17 for Zr 4d, Sb 5s and Sb 5p. A shell may have gaps between its marks, so its centre is a mean and needn't be a level. Weight in a distant band can pull a mark far out, and the centre too.", "The shares of the highest filled and the lowest empty state are means over any states that are degenerate with them. Those within 0.3 eV can differ, since a flatter band nearby can outweigh that state.", "The rest of the states lies in shells that aren't named, such as most elements' outer s, or in no orbital, as between the atoms. Most metals' empty p shells aren't projected on, so their neighbours' counts and shares take in part of that weight.", "These states are calculated without spin–orbit coupling, which would split Sb 5p."], "caution": "The crystal's structure or ground state is in some doubt; see the notes after the results.", "structure": {"cell": {"a": 9.093}, "sites": [["Zr", "12a", 0.375, 0, 0.25], ["Ni", "12b", 0.875, 0, 0.25], ["Sb", "16c", 0.0812, 0.0812, 0.0812]], "relaxed_in": "r²SCAN", "starting_structure": "a measured one from the Crystallography Open Database"}, "values": {"filled_shells": {"Zr 4d": {"electrons_per_atom": 3.1, "centre_eV": -2.39, "lower_mark_eV": -6.5, "upper_mark_eV": -0.5}, "Ni 3d": {"electrons_per_atom": 8.9, "centre_eV": -2.12, "lower_mark_eV": -3.5, "upper_mark_eV": -1.0}, "Sb 5s": {"electrons_per_atom": 1.6, "centre_eV": -9.87, "lower_mark_eV": -11.2, "upper_mark_eV": -5.2}, "Sb 5p": {"electrons_per_atom": 3.7, "centre_eV": -3.43, "lower_mark_eV": -5.9, "upper_mark_eV": -0.7}}, "shares_within_0.3_eV_of_the_valence_band_top_percent": {"Sb 5p": 37, "Zr 4d": 32, "Ni 3d": 24, "Sb 5s": 1, "the rest": 6}, "shares_within_0.3_eV_of_the_conduction_band_bottom_percent": {"Zr 4d": 57, "Ni 3d": 26, "Sb 5p": 9, "Sb 5s": 1, "the rest": 8}, "shares_of_the_highest_filled_state_percent": {"Sb 5p": 43, "Zr 4d": 31, "Ni 3d": 14, "Sb 5s": 2, "the rest": 10}, "shares_of_the_lowest_empty_state_percent": {"Zr 4d": 53, "Ni 3d": 33, "Sb 5p": 7, "the rest": 7}}, "ground_state": {"method": "r²SCAN", "program": "our DFT code", "energy_above_hull_meV_per_atom": 16, "magnetic_order": "none"}, "notes_on_the_results": {"notes": ["The remaining notes are on the crystal's structure and ground state.", "Without spin–orbit coupling, a narrow gap in r²SCAN of a compound of Sb, Te, Hg or Tl can be too wide as well as too narrow."]}, "run_times": {"this_property": ["Our DFT code, r²SCAN single point with density of states (20 atoms, 5×5×5 k-mesh, 9×9×9 k-mesh for the density of states): 50 s on 16 vCPUs (AMD EPYC)."]}}